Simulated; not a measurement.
{"material": "amorphous SiO₂/largely crystalline HfO₂ with an oxide layer of 75% Ti and 25% Mg", "family": "dipole layers between amorphous silica and largely crystalline hafnia", "design": {"dopant": "Mg", "codopant": "Ti", "share": 75}, "added_cations_1e14_per_cm2": {"Mg": 1.81, "Ti": 5.44}, "method": "Learned potentials made this structure. NEP89 quenched the two films, and PET-MAD relaxed them, and then, with every mass set to 25 u, melted the middle of the stack at 5000 K, held it at 3200 K for 4.5 ps, cooled it to 1400 K in 9 ps and then to 100 K, and relaxed it. r²SCAN at 500 eV (PAW, Γ point, dipole correction) then relaxed it for up to 12 steps, towards 0.12 eV/Å. Atoms tagged 0 stayed where the potentials put them, and those tagged 2 moved as one body. The undoped stacks' and crystalline oxides' values were calculated beforehand in the DFT code, with the same PAW files. A threshold shift is the vacuum step of a blank, which is the same stack with a layer of HfO₂, less this stack's.", "check_against_measurements": "This method missed its check: for six elements, differences between mean shifts were 0.32 V off, where 0.25 was allowed and predicting no change gives 0.44. That supports a large change's direction, and not its size. The other quantities are unchecked. Measured with Ti alone, in other stacks: about +0.25 V for 1 nm of its oxide (Maeng et al., Applied Physics Letters 96, 082905, 2010).", "limits": "There is no silicon channel, gate metal or fixed charge, and the layer was put at the interface by hand. The potentials have no explicit long-range electrostatics. PET-MAD's energies favour large dipoles more than r²SCAN's do, so it probably exaggerates differences between layers. The slab's free faces can set its gap. The melt's height is fixed by an assumed volume for each oxide, which the added thickness mostly repeats.", "note": "This is one small glass. Its step scatters from glass to glass by 0.6 to 1.2 V, depending on the layer, so only the mean of many is a prediction. A state's shares are as the DFT code divides it among the atoms, and another division would give other shares.", "zero_of_the_shifts": "The blank only adds HfO₂ to HfO₂, which should shift nothing, yet its vacuum step lies 0.26 ± 0.05 V from that of the stack with no layer, for an unknown cause. So the zero of these shifts is unsure by about that much, and those from the blank were mostly more negative than the measured ones. This layer's mean shift is negative from the blank and positive from the stack with no layer, so the calculation doesn't show which way it moves a threshold.", "threshold_shift_of_all_cells_V": {"mean": -0.209, "standard_error": 0.064, "cells": 125, "mean_from_the_stack_with_no_layer": 0.057}, "r2SCAN": {"vacuum_step_hafnia_less_silica_eV": -1.188, "slab_gap_eV": 3.114, "highest_filled_state_shares": {"O": 0.95, "Si": 0.04, "Hf": 0.0, "Mg": 0.01, "Ti": 0.0}, "lowest_empty_state_shares": {"O": 0.22, "Si": 0.0, "Hf": 0.02, "Mg": 0.0, "Ti": 0.76}, "threshold_shift_V": 0.272, "largest_force_left_eV_per_angstrom": 0.045, "dopants": {"Mg": {"effective_coordination_number": 3.98, "oxygen_bond_angstrom": 2.019, "share_of_its_oxygens_on_Si": 0.67, "share_of_its_oxygens_on_Hf": 0.33}, "Ti": {"effective_coordination_number": 4.39, "oxygen_bond_angstrom": 1.876, "share_of_its_oxygens_on_Si": 0.23, "share_of_its_oxygens_on_Hf": 0.64}}, "Si_O_Si_bridges": 42, "oxygens_on_one_Si": 12, "O_O_bonds": 0}, "structure_from_the_learned_potentials": {"cell_angstrom": [10.5, 10.5, 29.0], "elements": "O O O O O O O O O O Si O O Si O Si O Si Si Si O O Si O Si Si O O O O O O O O O Si Si Si Si O O O O Si Si Si Si O O O O O O Si O Si Si Si O Si Si O O O Si O O O O O O O O O Hf O O Hf O O O O Hf Hf O Hf Hf O O O O O O O Hf Hf Hf O O O Hf O O O O Hf O O O O O Hf Hf O O O O Hf O O O Hf Hf O O Hf Hf O O O Hf O Hf O O Hf Hf O Hf O Hf O O O Mg O O Ti Ti O O O O Ti O O O O Ti O Mg O O Ti Ti O", "tags": "1111110101100110011011001100011111101000000011001010110101000101010000002122121222221111211211111221122111122212122222112121221122222111112122111111111111111111111111", "positions_angstrom": [[0.422, 2.747, 11.521], [1.91, 4.839, 12.112], [10.403, 9.606, 12.803], [1.101, 0.573, 10.326], [9.916, 5.035, 11.113], [9.845, 5.554, 16.003], [4.453, 9.65, 6.886], [7.417, 8.894, 12.424], [8.537, 1.467, 6.438], [0.161, 7.446, 10.967], [3.355, 4.371, 11.414], [7.376, 3.233, 5.125], [0.946, 4.693, 7.126], [3.574, 4.757, 15.496], [6.302, 0.062, 10.716], [6.876, 3.673, 9.048], [5.668, 2.308, 6.65], [7.713, 10.228, 11.513], [1.534, 2.187, 10.474], [7.638, 4.477, 6.166], [7.08, 4.674, 10.333], [6.989, 2.127, 9.479], [7.037, 1.801, 5.91], [3.736, 7.984, 8.945], [9.402, 4.311, 15.05], [10.277, 10.278, 9.674], [4.227, 7.091, 6.538], [0.634, 2.072, 6.718], [2.06, 8.692, 7.02], [7.321, 7.822, 14.836], [5.11, 4.273, 15.337], [3.537, 5.465, 10.106], [8.97, 9.892, 10.533], [10.187, 4.304, 13.614], [4.652, 4.433, 12.325], [10.15, 5.696, 7.15], [0.169, 8.017, 12.509], [1.544, 3.213, 7.456], [5.978, 0.838, 9.297], [6.539, 0.26, 5.533], [0.088, 8.867, 8.852], [5.784, 6.479, 8.515], [7.687, 3.846, 7.664], [4.573, 2.698, 7.776], [6.899, 6.162, 11.002], [4.523, 6.67, 9.595], [0.469, 8.68, 7.27], [9.09, 5.178, 6.025], [5.495, 6.959, 10.874], [5.279, 3.87, 8.69], [2.391, 8.711, 15.886], [10.352, 9.984, 6.494], [2.99, 2.776, 10.997], [7.814, 7.598, 13.321], [9.738, 0.863, 8.625], [0.388, 4.251, 12.152], [5.798, 6.813, 6.908], [9.653, 6.345, 10.218], [4.536, 1.378, 8.731], [9.944, 0.983, 7.024], [3.575, 8.362, 7.356], [8.176, 6.985, 10.458], [6.461, 5.6, 6.079], [9.939, 2.925, 15.833], [6.073, 9.755, 6.749], [8.322, 0.925, 12.453], [9.519, 5.755, 8.643], [6.605, 8.215, 6.597], [3.15, 3.108, 7.115], [6.627, 10.364, 8.165], [1.504, 2.949, 9.043], [10.481, 7.232, 6.753], [4.634, 1.264, 22.058], [9.414, 7.293, 13.27], [1.132, 7.986, 23.448], [1.13, 9.239, 21.865], [7.753, 2.61, 17.625], [6.381, 5.401, 22.347], [3.063, 0.948, 16.081], [1.134, 6.514, 22.06], [6.38, 4.026, 23.818], [8.128, 9.241, 21.865], [9.882, 5.403, 22.348], [4.634, 2.734, 23.449], [9.886, 2.68, 19.266], [9.809, 6.54, 17.715], [9.708, 1.683, 17.44], [9.851, 4.922, 20.346], [8.132, 6.517, 22.058], [9.66, 7.75, 19.564], [1.15, 10.176, 18.34], [1.135, 3.988, 21.868], [6.336, 10.41, 19.943], [4.603, 2.042, 18.301], [2.728, 6.352, 18.521], [0.875, 8.866, 19.843], [2.745, 1.144, 18.494], [2.884, 1.586, 23.875], [2.882, 4.027, 23.826], [0.264, 0.346, 16.129], [8.144, 3.881, 19.708], [9.877, 1.588, 23.875], [2.884, 6.838, 23.875], [6.451, 5.164, 20.301], [6.026, 10.404, 16.55], [6.368, 6.465, 18.726], [7.603, 7.917, 17.867], [6.381, 9.278, 23.823], [8.132, 1.269, 22.049], [4.632, 6.516, 22.056], [2.981, 0.026, 20.235], [9.88, 0.152, 22.348], [4.668, 3.681, 19.68], [6.381, 6.835, 23.874], [9.882, 6.837, 23.874], [4.638, 9.24, 21.863], [4.629, 3.989, 21.867], [2.882, 0.152, 22.348], [0.894, 5.143, 18.471], [9.818, 10.22, 20.289], [1.131, 1.264, 22.065], [4.464, 8.912, 19.766], [4.634, 7.985, 23.447], [1.245, 2.229, 17.501], [2.882, 9.278, 23.816], [8.132, 2.736, 23.444], [6.444, 1.184, 18.374], [6.505, 2.609, 19.909], [8.132, 3.993, 21.862], [6.386, 1.584, 23.872], [8.131, 7.986, 23.449], [9.88, 4.029, 23.819], [6.384, 0.149, 22.347], [3.167, 5.206, 20.107], [8.146, 5.334, 18.24], [7.761, 9.216, 16.2], [8.121, 9.117, 19.699], [2.717, 7.913, 20.02], [1.132, 2.737, 23.452], [4.572, 7.32, 18.335], [2.883, 5.399, 22.352], [9.877, 9.279, 23.82], [1.149, 7.62, 17.999], [8.569, 0.03, 14.977], [6.058, 4.636, 13.651], [7.778, 4.264, 14.91], [6.362, 7.924, 20.123], [3.02, 7.854, 14.355], [1.51, 2.107, 15.509], [2.503, 3.566, 15.095], [3.455, 6.145, 14.593], [4.409, 9.048, 14.535], [0.746, 1.562, 13.968], [9.697, 0.537, 13.642], [2.568, 2.804, 19.71], [1.633, 7.803, 13.175], [5.481, 4.665, 18.112], [3.981, 9.898, 18.007], [0.872, 3.837, 19.729], [8.327, 0.044, 18.009], [6.654, 4.037, 16.56], [9.732, 8.336, 16.516], [7.085, 6.201, 12.68], [4.161, 10.013, 16.123], [0.822, 9.241, 16.73], [3.136, 5.272, 16.951]]}, "structure_after_r2SCAN": {"cell_angstrom": [10.5, 10.5, 29.0], "elements": "O O O O O O O O O O Si O O Si O Si O Si Si Si O O Si O Si Si O O O O O O O O O Si Si Si Si O O O O Si Si Si Si O O O O O O Si O Si Si Si O Si Si O O O Si O O O O O O O O O Hf O O Hf O O O O Hf Hf O Hf Hf O O O O O O O Hf Hf Hf O O O Hf O O O O Hf O O O O O Hf Hf O O O O Hf O O O Hf Hf O O Hf Hf O O O Hf O Hf O O Hf Hf O Hf O Hf O O O Mg O O Ti Ti O O O O Ti O O O O Ti O Mg O O Ti Ti O", "tags": "1111110101100110011011001100011111101000000011001010110101000101010000002122121222221111211211111221122111122212122222112121221122222111112122111111111111111111111111", "positions_angstrom": [[0.332, 2.687, 11.377], [1.829, 4.765, 11.985], [10.242, 9.432, 12.908], [1.127, 0.508, 10.29], [9.811, 5.01, 11.086], [9.666, 5.185, 15.853], [4.453, 9.65, 6.886], [7.37, 8.758, 12.331], [8.537, 1.467, 6.438], [0.045, 7.432, 10.92], [3.287, 4.308, 11.311], [7.376, 3.233, 5.125], [0.946, 4.693, 7.126], [3.46, 4.395, 15.299], [6.305, 0.066, 10.722], [6.876, 3.673, 9.048], [5.668, 2.308, 6.65], [7.685, 10.166, 11.547], [1.514, 2.12, 10.432], [7.638, 4.477, 6.166], [7.061, 4.631, 10.338], [6.992, 2.123, 9.465], [7.037, 1.801, 5.91], [3.736, 7.984, 8.945], [9.251, 3.984, 14.846], [10.267, 10.269, 9.671], [4.227, 7.091, 6.538], [0.634, 2.072, 6.718], [2.06, 8.692, 7.02], [7.153, 7.664, 14.704], [5.0, 3.945, 15.132], [3.468, 5.425, 10.01], [8.975, 9.94, 10.574], [10.123, 4.13, 13.49], [4.598, 4.378, 12.189], [10.15, 5.696, 7.15], [0.039, 7.89, 12.486], [1.544, 3.213, 7.456], [5.978, 0.838, 9.297], [6.539, 0.26, 5.533], [0.088, 8.867, 8.852], [5.784, 6.479, 8.515], [7.687, 3.846, 7.664], [4.573, 2.698, 7.776], [6.82, 6.118, 10.952], [4.477, 6.636, 9.56], [0.469, 8.68, 7.27], [9.09, 5.178, 6.025], [5.41, 6.906, 10.862], [5.279, 3.87, 8.69], [2.32, 8.282, 15.739], [10.352, 9.984, 6.494], [2.958, 2.69, 10.978], [7.722, 7.453, 13.225], [9.738, 0.863, 8.625], [0.311, 4.164, 12.034], [5.798, 6.813, 6.908], [9.564, 6.318, 10.195], [4.536, 1.378, 8.731], [9.944, 0.983, 7.024], [3.575, 8.362, 7.356], [8.08, 6.955, 10.394], [6.461, 5.6, 6.079], [9.714, 2.523, 15.518], [6.073, 9.755, 6.749], [8.217, 0.734, 12.663], [9.519, 5.755, 8.643], [6.605, 8.215, 6.597], [3.15, 3.108, 7.115], [6.627, 10.364, 8.165], [1.504, 2.949, 9.043], [10.481, 7.232, 6.753], [4.33, 0.762, 21.823], [9.312, 7.107, 13.225], [0.828, 7.484, 23.213], [0.825, 8.737, 21.63], [7.499, 2.145, 17.398], [6.076, 4.899, 22.112], [2.948, 0.59, 15.851], [0.83, 6.012, 21.825], [6.076, 3.524, 23.583], [7.824, 8.739, 21.63], [9.577, 4.901, 22.113], [4.329, 2.232, 23.214], [9.623, 2.247, 18.911], [9.523, 6.2, 17.523], [9.426, 1.183, 17.038], [9.53, 4.437, 20.107], [7.827, 6.015, 21.822], [9.45, 7.322, 19.37], [0.761, 9.828, 17.996], [0.83, 3.486, 21.633], [6.02, 9.922, 19.76], [4.317, 1.581, 18.162], [2.442, 5.902, 18.3], [0.669, 8.504, 19.582], [2.444, 0.728, 18.263], [2.579, 1.084, 23.64], [2.577, 3.525, 23.591], [0.268, -0.092, 15.611], [7.875, 3.409, 19.437], [9.572, 1.086, 23.64], [2.579, 6.336, 23.64], [6.153, 4.696, 20.055], [5.788, 10.006, 16.441], [6.109, 6.002, 18.481], [7.428, 7.466, 17.662], [6.077, 8.776, 23.588], [7.828, 0.767, 21.814], [4.327, 6.014, 21.821], [2.54, -0.483, 19.97], [9.575, -0.35, 22.113], [4.41, 3.252, 19.446], [6.076, 6.333, 23.64], [9.577, 6.335, 23.639], [4.333, 8.738, 21.628], [4.324, 3.487, 21.632], [2.577, -0.35, 22.113], [0.617, 4.759, 18.284], [9.564, 9.767, 20.072], [0.826, 0.762, 21.83], [4.205, 8.422, 19.53], [4.329, 7.483, 23.212], [0.998, 1.784, 17.148], [2.578, 8.776, 23.582], [7.827, 2.234, 23.209], [6.183, 0.753, 18.241], [6.253, 2.149, 19.723], [7.827, 3.491, 21.627], [6.082, 1.082, 23.637], [7.826, 7.484, 23.214], [9.576, 3.527, 23.584], [6.08, -0.353, 22.112], [2.93, 4.741, 19.853], [7.889, 4.894, 17.988], [7.558, 8.945, 16.142], [7.877, 8.647, 19.52], [2.45, 7.436, 19.79], [0.827, 2.235, 23.217], [4.315, 6.866, 18.097], [2.578, 4.897, 22.117], [9.572, 8.777, 23.585], [0.914, 7.239, 17.736], [8.412, 0.075, 15.356], [6.005, 4.426, 13.498], [7.636, 3.958, 14.682], [6.095, 7.438, 19.884], [2.943, 7.508, 14.173], [1.453, 1.748, 15.266], [2.436, 3.201, 14.83], [3.338, 5.8, 14.435], [4.303, 8.706, 14.344], [0.664, 1.376, 13.675], [9.641, 0.366, 13.824], [2.211, 2.345, 19.455], [1.516, 7.6, 13.07], [5.268, 4.175, 17.871], [3.692, 9.466, 17.815], [0.544, 3.386, 19.482], [8.045, -0.393, 17.949], [6.516, 3.602, 16.339], [9.514, 8.023, 16.298], [7.005, 6.073, 12.607], [3.977, 9.619, 15.944], [0.654, 8.808, 16.434], [2.938, 4.823, 16.754]]}, "run_times": ["melt and quench of 2 cells with the learned potential PET-MAD, 64 runs (166 atoms): 2,293 to 5,733 s each on 4 vCPUs (AMD EPYC, Intel Xeon).", "r²SCAN relaxation, 127 runs (166 atoms): 90 to 1,188 s each on 16 vCPUs (AMD EPYC, Intel Xeon).", "HSE06 single point, 4 runs (166 atoms): 429 to 590 s each on 16 vCPUs (AMD EPYC)."]}